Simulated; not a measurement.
{"formula": "Hf2CrAl", "space_group": "P4/mmm", "property": "electric field gradients and quadrupole couplings", "method": {"name": "r²SCAN", "program": "dft", "known_error": "In our tests on 74 crystals, none a known magnet or with a U, 83 quadrupole couplings lay typically 10% from the measured ones, but small ones can be far off, and in four salts with nearly degenerate d orbitals Fe's Mössbauer splittings were mostly 1.6 to 3 times too large."}, "notes": ["The gradients are for atoms at rest. Vzz is the tensor's principal value of largest size. A coupling is the size of eQVzz/h, for the isotope's tabulated quadrupole moment Q (Stone, IAEA, INDC(NDS)-0833, 2021).", "Spin–orbit coupling is left out, which can move the gradients at and beside Hf. In our tests it moved some heavy elements' by next to nothing, and Bi's in Bi₂Se₃ by over half.", "The gradients are those of the magnetic state, whose order, uneven filling of the orbitals or slight distortion can give a site a gradient or an asymmetry that the structure's symmetry forbids. Where it makes a site's atoms differ, the largest is given. An NQR line leaves out the hyperfine field of that order, which would split it.", "The remaining notes are on the crystal's structure and ground state.", "r²SCAN puts the magnetic metals Cr, Fe and Co too low in energy beside many of their compounds, so one that has been made can seem unstable, most of all where that element is among its competing phases.", "r²SCAN can give a metal moments that are too large, or that the real one lacks, and can choose the wrong order."], "caution": "Some of these results are doubtful; see the notes after them.", "structure": {"cell": {"a": 3.295, "c": 6.505}, "sites": [["Hf", "2g", 0, 0, 0.2329], ["Cr", "1c", 0.5, 0.5, 0], ["Al", "1d", 0.5, 0.5, 0.5]], "relaxed_in": "r²SCAN", "starting_structure": "a calculated one from the Alexandria database"}, "values": {"sites": {"Hf": {"Vzz_1e21_V_per_m2": 2.78, "asymmetry": 0.0, "isotope": "177Hf", "quadrupole_coupling_size_MHz": 226, "highest_NQR_line_MHz": 48.5}, "Cr": {"Vzz_1e21_V_per_m2": 3.97, "asymmetry": 0.0, "isotope": "53Cr", "quadrupole_coupling_size_MHz": 14.4, "highest_NQR_line_MHz": 7.19}, "Al": {"Vzz_1e21_V_per_m2": -0.45, "asymmetry": 0.0, "Vzz_axis": "along c (towards a neighbouring Cr)", "isotope": "27Al", "quadrupole_coupling_size_MHz": 1.6, "highest_NQR_line_MHz": 0.48}}}, "ground_state": {"method": "r²SCAN", "program": "dft", "energy_above_hull_meV_per_atom": 121, "magnetic_order": "ferromagnetic", "kind_of_order_is_decided_in_this_method": false}, "notes_on_the_results": {"notes": ["By Löwdin's projections, Al's p orbital along the axis of Vzz holds 0.88 electrons, and the two across it 0.82 each on average. These counts move charge from anions to cations, so they compare only between sites with like neighbours, and to about 0.03 electron. In our tests an imbalance of under 0.2 electron followed the gradient poorly.", "At Hf and Cr, a coarser mesh of k-points may change the gradient by up to a quarter, or by 0.04 × 10²¹ V/m² where it is small.", "The remaining notes are on the crystal's structure and ground state.", "The magnetic order is undecided, since the lowest states are too close to rank with confidence."]}, "run_times": {"this_property": ["r²SCAN single point with electric field gradients, 2 runs (4 atoms, spin-polarised): 76 s (5,600 k-points) and 2.1 min (13,824 k-points) on 16 vCPUs (Intel Xeon).", "r²SCAN single point (4 atoms, 3,072 k-points, spin-polarised): 5.2 min on 4 vCPUs (Intel Xeon).", "Together these used 75 vCPU-minutes."]}}